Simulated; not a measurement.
{"material": "amorphous Al₆₂Ti₃₈ oxide", "nominal_atomic_percent": {"Al": 23.05, "O": 62.83, "Ti": 14.13}, "how_its_cells_were_made": "The learned potential PET-MAD-S 1.6 cooled 6 melts of about 100 atoms (starting temperature 3000 to 3400 K) at 65 to 74 K/ps, with its pressure corrected to DFT's, to 45% of their starting temperature, and then to 300 K in a few ps. VASP, in r²SCAN+rVV10 without spin, then relaxed each glass's atoms and volume at 0 K. Springs kept the hot anions from pairing. So fast a quench leaves more disorder than a real glass has, and the composition may really crystallise or unmix.", "cells": 6, "density": {"method": "The volume that VASP's r²SCAN+rVV10 gave after the learned potential's quench.", "known_error": "It was 4% from the measured density (root mean square) in 45 oxide glasses and dense films.", "g_per_cm3": 3.57}, "thermal_conductivity": {"method": "Calculated by the harmonic theory of Allen and Feldman, in r²SCAN+rVV10 without spin, by our plane-wave PAW DFT code. That relaxed each cell's atoms again at its volume, to 0.003 eV/Å, and found its force constants by perturbation theory, at 500 eV and Γ. They were interpolated to 4×4×4 wavevectors, with the long-ranged forces of the Born charges. A mode's diffusivity sums its couplings to the others by the heat flux, and we gave that sum's delta function a Gaussian's standard deviation of 1.4 to 1.5 meV, which is four spacings of the lower half of the modes. The modes have Bose–Einstein statistics, and the structure is frozen at every temperature. Anharmonicity, the long free paths of sound waves, any electrons' heat and a film's interfaces are left out.", "known_error": "It usually reads low, and it failed its check on films. For about 55 bulk oxide glasses at room temperature, it gave a median 0.8 of the measured value, and 0.65 to 1.1 for eight in ten. About a quarter of those were measured as diffusivities, which we multiplied by our own heat capacities. For 19 oxide and nitride films the median was 0.8 too, but that range was 0.5 to 1.6, and it predicted the changes between one laboratory's films no better than assuming none. In–Zn and In–Ga–Zn oxides read 0.45 to 0.75, and no oxide of Hf or Zr could be checked. Other temperatures are nearly unchecked, and the cold values can be much lower still, as Si₃N₄'s was at 100 K.", "numerical_tests": "In tests on three to fourteen oxide cells each, other k-points, a higher cutoff or HSE06 moved the value at 300 K by under 2%. Twice the atoms moved Al₂O₃'s by 2%, and SiO₂'s by −1 ± 8%. VASP's force constants, with our own sum, agreed within 3% in two cells.", "cautions": ["Some of these results are doubtful; see the notes after them."], "at_300_k_w_per_m_k": 1.42, "its_standard_error_over_the_cells": 0.03, "by_cell_at_300_k_w_per_m_k": {"1": 1.31, "2": 1.37, "3": 1.44, "4": 1.46, "5": 1.49, "6": 1.43}, "thermal_diffusivity_at_300_k_mm2_per_s": 0.542, "by_temperature_w_per_m_k": {"100 K": 0.549, "150 K": 0.865, "200 K": 1.11, "250 K": 1.29, "300 K": 1.42, "400 K": 1.58, "500 K": 1.68, "600 K": 1.74}, "notes_on_the_results": {"cautions": ["In cell 2, some interpolated modes away from Γ are imaginary, and are left out.", "In cells 2 and 5, halving or doubling the Gaussian changes the value at 100 K by 10 to 12%."]}}, "minimum_thermal_conductivity": {"method": "Cahill and Pohl's formula, for comparison, with the speeds of sound from Voigt's averages of VASP's r²SCAN+rVV10 elastic constants. For those a learned potential proposed how the ions follow a strain.", "known_error": "For about 75 oxides and nitrides, the value at 300 K was a median 1.0 times the measured one, and 0.7 to 1.6 for eight in ten. Such cells' Young's moduli average about a fifth under the measured ones, so the speeds are probably a tenth low.", "longitudinal_and_transverse_speeds_km_per_s": [7.69, 4.05], "at_300_k_w_per_m_k": 1.4, "at_high_temperature_w_per_m_k": 1.8}, "thermodynamics": {"method": "Our harmonic sums over the same r²SCAN+rVV10 modes of our DFT code, at constant volume.", "known_error": "They weren't checked against measurements. They leave out anharmonicity, expansion, the glass transition and the configurational entropy.", "heat_capacity_j_per_g_k": {"100 K": 0.22, "150 K": 0.386, "200 K": 0.529, "250 K": 0.643, "300 K": 0.731, "400 K": 0.85, "500 K": 0.92, "600 K": 0.964}, "vibrational_entropy_at_300_k_j_per_k_and_mole_of_atoms": 14.3, "zero_point_energy_mev_per_atom": 84.7}, "vibrations": {"method": "Our sums over the same harmonic r²SCAN+rVV10 modes and Allen–Feldman diffusivities of our DFT code, with the cells pooled. A participation ratio is 1 where all atoms share a mode's energy equally.", "known_error": "They weren't checked against measurements. In four cells of various glasses, VASP's wavenumbers agreed within about 5 cm⁻¹ (root mean square). So small a cell describes the lowest band poorly, and overstates a localised mode's participation ratio.", "columns": ["per cent of the modes", "their mean diffusivity in mm²/s", "per cent of the conductivity at 300 K", "their mean participation ratio at Γ", "per cent of the infrared intensity at Γ, by the Born charges of every cell"], "by_wavenumber_per_cm": {"0 to 100": [2.7, 1.239, 8.9, 0.32, 0.6], "100 to 200": [11.7, 0.688, 21.1, 0.44, 3.2], "200 to 300": [15.8, 0.599, 23.0, 0.49, 8.1], "300 to 400": [15.6, 0.546, 18.5, 0.49, 15.3], "400 to 500": [13.9, 0.467, 12.3, 0.47, 17.0], "500 to 600": [12.4, 0.399, 7.8, 0.43, 20.1], "600 to 700": [10.1, 0.312, 4.1, 0.37, 16.2], "700 to 800": [8.2, 0.288, 2.4, 0.29, 10.3], "800 to 900": [6.9, 0.267, 1.5, 0.23, 6.4], "900 to 1000": [2.4, 0.249, 0.4, 0.1, 2.4], "1000 to 1100": [0.3, 0.14, 0.0, 0.03, 0.4]}}, "dielectric_response": {"method": "Perturbation theory in r²SCAN+rVV10 by our DFT code, on a shifted 2×2×2 mesh, with the ions' part from the harmonic modes at Γ. One soft mode can dominate that part in a cell, so these are medians over every cell.", "known_error": "These weren't themselves checked against measurements. In 356 oxide cells both constants were a median 2% above those of a method in VASP, whose static constant erred by about 25% against measured oxides. That one was 1.6 to 1.8 times too high for five of nine films with much La or Zr, and only 0.4 to 0.6 of the four highest measured constants, those of Nb₂O₅, SrTa₂O₆, LaLuO₃ and a bismuth borate.", "electronic_dielectric_constant": 3.91, "static_dielectric_constant": 16.8, "mean_born_charges_e": {"Al": 3.11, "O": -2.16, "Ti": 4.53}}, "run_times": ["r²SCAN+rVV10 relaxation, perturbation theory with a field and Allen–Feldman sums in our DFT code, 6 runs (97 to 102 atoms): 367 to 477 s each on 16 vCPUs (AMD EPYC)."]}